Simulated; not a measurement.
{"formula": "InAlAs2", "space_group": "P-4m2", "property": "point defect", "of": {"defect": "interstitial H"}, "method": {"name": "r²SCAN+rVV10 supercell at one k-point, searched from several starting structures in PBEsol, corrected for its size, and set against HSE06's band edges", "program": "VASP 6.6.1, with our DFT code for the band edges and the permittivity, and pydefect 0.10.1 for the correction", "known_error": "Hydrogen's levels were 0.07 eV from measured ones on average in eight semiconductors; formation energies were 0.5 eV off for Schottky and Frenkel pairs, nearly all in halides, and a like calculation of neutral oxygen vacancies was 0.8 eV off."}, "notes": ["Charges from +1 to −1 were calculated, in a supercell of 48 atoms whose images lie 11.0 Å apart. There, at one mean-value k-point, away from Γ, VASP relaxed eleven defect structures with PBEsol, and then, with r²SCAN+rVV10, the best at each charge that the defect held. A relaxation stops, often at its first step in the second functional, once it is predicted to gain under 4 meV more in the first or 8 meV in the second, and that gain is counted. One that runs out of steps may have up to 50 meV left. The size correction (after Kumagai and Oba) uses a static permittivity of 12.1 to 12.3 by axis.", "H₂ is taken as no richer than at 1000 K and 1 bar, and all else is at 0 K.", "Only its likeliest places were calculated, so a lower one may have been missed. Only the nearest neighbours are listed, so longer bonds may be left out.", "The remaining notes are on the crystal's structure and ground state.", "The gap in r²SCAN+rVV10 is typically 20 to 30% too narrow, by our tests."], "caution": "Some of these results are doubtful; see the notes after them.", "values": {"host_band_gap_eV": 1.53, "stable_charges": [1, -1], "transition_levels": [{"charges": "+1/-1", "above_valence_band_eV": 0.8, "below_conduction_band_eV": 0.73}], "formation_energy_with_fermi_level_at_valence_band_top_eV": {"+1": 1.2, "-1": 2.8}, "formation_energy_with_fermi_level_in_mid_gap_eV": 1.96, "growth_for_these_energies": {"favours_the_defect": "most", "chemical_potentials_from_elements_at_0_K_eV": {"H": -0.71}, "in_equilibrium_with": ["H₂ gas at 1000 K and 1 bar"]}}, "structure": {"cell": {"a": 4.144, "c": 5.875}, "sites": [["In", "1a", 0, 0, 0], ["Al", "1c", 0.5, 0.5, 0.5], ["As", "2g", 0, 0.5, 0.2714]], "relaxed_in": "r²SCAN+rVV10", "starting_structure": "a calculated one, made by putting other elements into a structure from the Materials Project or the Crystallography Open Database and relaxing it with the learned potential PET-OMat"}, "ground_state": {"method": "r²SCAN+rVV10", "program": "our DFT code", "energy_above_hull_meV_per_atom": 12, "magnetic_order": "none"}, "notes_on_the_results": {"notes": ["Aligned by the mean electrostatic potential, HSE06's valence-band top lies 0.19 eV below r²SCAN+rVV10's, and its conduction-band bottom 0.11 eV above r²SCAN+rVV10's, whose gap is 1.24 eV with the supercell's settings. Unless it is said below, a deep level stays put while those edges move, so its depth changes by that edge's shift.", "The level (+1/−1) takes more than one electron at once (negative U), and there the charge 0 lies 0.68 eV higher with its electron self-trapped (and its self-interaction taken out).", "At a charge of +1, it has 1 As at 1.50 Å. At a charge of −1, it has 2 Al at 1.81 to 1.91 Å.", "These further numbers aren't settled. The distortion that traps the electron costs 0.31 eV, so that its light would peak at 1.17 eV.", "With the Fermi level at the valence-band top, the formation energy is 2.68 eV at a charge of 0. By these runs that charge is never stable.", "The remaining notes are on the crystal's structure and ground state.", "Another structure of this formula, one from Alexandria in space group I-42d, lies 12 meV per atom below the crystal."]}, "run_times": {"this_property": ["Our DFT code, r²SCAN single point, 2 runs (4 atoms): 4 s (96 k-points) and 5 s (392 k-points) on 4 vCPUs (AMD EPYC).", "Our DFT code, r²SCAN single point with band energies, 3 runs (4 atoms): from 3 s (96 k-points, bands at 14 k-points) to 5 s (96 k-points, bands at 78 k-points) on 4 vCPUs (AMD EPYC), summing to 12 s.", "Our DFT code, HSE06 single point with band energies (4 atoms, 245 k-points, bands at 4 k-points): 38 s on 16 vCPUs (AMD EPYC).", "Our DFT code, r²SCAN DFPT Γ-point phonons, permittivity and Born charges with their ground state (4 atoms, 216 k-points, 1,000-point k-mesh for the density and further k-points of its own for the field's response): 79 s on 4 vCPUs (Intel Xeon 6975P-C).", "pydefect, finite-size charge corrections, 14 runs: 2 to 4 s each on 4 vCPUs (AMD EPYC), summing to 36 s.", "Its runs, timed or not, include those on the perfect crystal, and any on an element, but not those behind its hull of competing phases."]}}